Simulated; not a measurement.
{"formula": "Zn2TeSe", "space_group": "P3m1", "property": "point defect", "of": {"defect": "Nd on Zn's site", "site": ["Zn", "1a", 0, 0, 0]}, "method": {"name": "r²SCAN+rVV10 supercell at one k-point, searched from several starting structures in PBEsol, corrected for its size, and set against HSE06's band edges, with the 4f electrons of Nd held in the core, as many as Nd³⁺ has", "program": "VASP 6.6.1, with our DFT code for the band edges and the permittivity, and pydefect 0.10.1 for the correction", "known_error": "This sort of defect wasn't checked systematically, but donors' levels deeper than 0.1 eV were 0.4 eV from measured ones on average, and anion vacancies' 0.6 eV; any level at which the 4f shell of Nd gains or loses an electron is missing, and so is any charge that needs one; formation energies were 0.5 eV off for Schottky and Frenkel pairs, nearly all in halides, and a like calculation of neutral oxygen vacancies was 0.8 eV off."}, "notes": ["Charges from +1 to −1 were calculated, in a supercell of 48 atoms whose images lie 10.7 Å apart. There, at one mean-value k-point, away from Γ, VASP relaxed twelve defect structures with PBEsol, and then, with r²SCAN+rVV10, the best at each charge that the defect held. A relaxation stops, often at its first step in the second functional, once it is predicted to gain under 4 meV more in the first or 8 meV in the second, and that gain is counted. One that runs out of steps may have up to 50 meV left. The size correction (after Kumagai and Oba) uses a static permittivity of 9.7 to 10.1 by axis. Of two sites it is on the one that is lowest at a charge of +1, by 1.26 eV in PBEsol. Its other charges were started only there, and on another site its levels may differ.", "Only the nearest neighbours are listed, so longer bonds may be left out.", "The remaining notes are on the crystal's structure and ground state.", "Without spin–orbit coupling, a narrow gap in r²SCAN+rVV10 of a compound of Sb, Te, Hg or Tl can be too wide as well as too narrow.", "With spin–orbit coupling a gap in r²SCAN+rVV10 is usually too narrow, so it needn't be nearer the real one than the gap without."], "caution": "Some of these results are doubtful; see the notes after them.", "structure": {"cell": {"a": 4.139, "c": 6.809}, "sites": [["Zn", "1a", 0, 0, 0], ["Zn", "1b", "1/3", "2/3", 0.4679], ["Te", "1a", 0, 0, 0.613], ["Se", "1b", "1/3", "2/3", 0.1092]], "relaxed_in": "r²SCAN+rVV10", "starting_structure": "a calculated one from the Alexandria database"}, "values": {"host_band_gap_eV": 1.5, "stable_charges": [1, 0], "transition_levels": [{"charges": "+1/0", "above_valence_band_eV": 1.48, "below_conduction_band_eV": 0.02, "kind": "shallow donor"}], "formation_energy_with_fermi_level_at_valence_band_top_eV": {"+1": 0.21, "0": 1.69, "-1": 3.87}, "formation_energy_with_fermi_level_in_mid_gap_eV": 0.96, "growth_for_these_energies": {"favours_the_defect": "most", "chemical_potentials_from_elements_at_0_K_eV": {"Nd": -3.1, "Zn": -0.01}, "in_equilibrium_with": ["the phases into which the crystal would decompose, in its place", "solid ZnSe from the Materials Project", "solid Nd₂Se₃ (structure by analogy)", "solid NdZn₁₃ (structure by analogy)"]}}, "ground_state": {"method": "r²SCAN+rVV10", "program": "our DFT code", "energy_above_hull_meV_per_atom": 36, "magnetic_order": "none"}, "notes_on_the_results": {"notes": ["Aligned by the mean electrostatic potential, HSE06's valence-band top lies 0.26 eV below r²SCAN+rVV10's, and its conduction-band bottom 0.26 eV above r²SCAN+rVV10's, whose gap is 0.99 eV with the supercell's settings. These values leave out spin–orbit coupling, which narrows the ground state's gap by 0.26 eV. Unless it is said below, a deep level stays put while those edges move, so its depth changes by that edge's shift.", "The level (+1/0) is shallow: no deeper state of its electron was found by a search that began in PBEsol, and a hydrogen-like model with a calculated band mass of 0.15 free-electron masses binds it by roughly 0.021 eV. No negative state was found to be stable in the gap (though the crossing (+1/−1) lies only 0.33 eV inside the conduction band).", "At a charge of +1, it has 3 Se at 2.84 Å and 2 Te at 3.16 to 3.29 Å, where Zn had 3 Se at 2.50 Å and 1 Te at 2.63 Å, and lies 0.7 Å off the site.", "At a charge of −1 it or the atoms near it can rearrange, but the best such structure that was found misses being stable by 0.68 eV where it comes nearest: it has 3 Se at 2.81 to 2.92 Å, 1 Zn at 2.89 Å and 2 Te at 3.17 to 3.34 Å, where Zn had 3 Se at 2.50 Å and 1 Te at 2.63 Å, and lies 0.7 Å off the site, and one Zn atom has moved 1.8 Å towards the defect's site.", "These energies put the crystal 36 meV per atom above its competing phases of other formulas, so it is taken as level with them, which narrows the chemical potentials' range or fixes them.", "The 4f electrons of Nd are held in the core, so any band edge, level or trapping that they would bring is left out. At a charge of −1 the extra electrons spread widely from each of the search's usual starting structures that settled in PBEsol, whose conduction band lies too low. So four distorted starting structures were relaxed again at a k-point where that band lies 0.48 eV higher. The lowest structure that kept those electrons localised was relaxed in r²SCAN+rVV10 at the usual k-point, and kept them there too.", "The remaining notes are on the crystal's structure and ground state.", "Another structure of this formula, one from Alexandria in space group I-42d, lies 22 meV per atom below the crystal."]}, "run_times": {"this_property": ["Our DFT code, r²SCAN single point, 2 runs (4 atoms): 5 s (144 k-points) and 7 s (450 k-points) on 4 vCPUs (AMD EPYC).", "Our DFT code, r²SCAN single point with band energies, 2 runs (4 atoms, 144 k-points): 5 s (bands at 4 k-points) and 9 s (bands at 82 k-points) on 4 vCPUs (AMD EPYC).", "Our DFT code, HSE06 single point (4 atoms, 196 k-points): 19 s on 16 vCPUs (AMD EPYC).", "Our DFT code, r²SCAN single point with band energies (4 atoms, 240 k-points, bands at 4 k-points): 5 s on 4 vCPUs (AMD EPYC).", "Our DFT code, r²SCAN DFPT Γ-point phonons, permittivity and Born charges with their ground state (4 atoms, 288 k-points, 972-point k-mesh for the density and further k-points of its own for the field's response): 25 s on 16 vCPUs (AMD EPYC).", "pydefect, finite-size charge corrections, 13 runs: 2 s each on 4 vCPUs (AMD EPYC), summing to 26 s.", "Its runs, timed or not, include those on the perfect crystal, and any on an element, but not those behind its hull of competing phases."]}}